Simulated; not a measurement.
{"formula": "Li3Mg2PaSe6", "space_group": "C2/m", "property": "refractive index and optical absorption", "method": {"name": "r²SCAN by independent particles, moved to HSE06's gap, without excitons, local fields, phonons or spin–orbit coupling", "program": "dft", "known_error": "In our tests on 54 crystals with direct gaps over 1.2 eV, it missed the refractive index measured below the gap by 3% on average, while Abbe numbers were about a quarter too high, and absorption near the edge was often only half the measured."}, "notes": ["If p, d or f levels of Pa form a band edge, spin–orbit coupling mixes them, which can brighten a weak or forbidden transition, though not one that parity forbids. r²SCAN misplaces the f levels of Pa, so the transitions from or to them are unreliable.", "The onsets share the error of HSE06's gap. In our three tests on gaps that end in an empty f level, HSE06 without spin–orbit coupling lay 0 to 1.1 eV above the measured optical gap.", "Coordinates of k are in the reciprocal axes of the conventional cell.", "The remaining notes are on the crystal's structure and ground state.", "Few compounds of Pa have been made, so a missing competing phase is likelier than usual.", "The gap in r²SCAN is typically 20 to 30% too narrow, by our tests.", "With spin–orbit coupling a gap in r²SCAN is usually too narrow, so it needn't be nearer the real one than the gap without."], "caution": "Some of these results are doubtful; see the notes after them.", "structure": {"cell": {"a": 6.782, "b": 11.745, "c": 6.838, "beta": 109.27}, "sites": [["Li", "2a", 0, 0, 0], ["Li", "4g", 0, 0.3351, 0], ["Mg", "4h", 0, 0.1669, 0.5], ["Pa", "2d", 0, 0.5, 0.5], ["Se", "4i", 0.2457, 0, 0.7445], ["Se", "8j", 0.2494, 0.3322, 0.746]], "relaxed_in": "r²SCAN", "starting_structure": "a calculated one from the Alexandria database"}, "values": {"refractive_index_at_long_wavelengths": 2.45, "electronic_permittivity": 6.02, "refractive_index_at_589_nm": 2.63, "refractive_index_at_589_nm_by_polarisation": {"perpendicular to the ab plane": 2.57, "along b": 2.66, "along a": 2.66}, "birefringence_at_long_wavelengths": 0.069, "birefringence_at_589_nm": 0.095, "abbe_number": 9.3, "onset_of_direct_absorption_at_1_per_μm_eV": 2.97, "onset_above_band_gap_eV": 0.25, "onset_of_direct_absorption_at_10_per_μm_eV": 3.18, "direct_absorption_at_589_nm_per_μm": 0, "efficiency_of_an_ideal_solar_cell_0.5_μm_thick_by_direct_absorption_percent": 4.7}, "ground_state": {"method": "r²SCAN", "program": "dft", "energy_above_hull_meV_per_atom": 0, "magnetic_order": "none"}, "notes_on_the_results": {"notes": ["Every transition is moved up by 0.97 eV, which makes the least direct gap 2.81 eV, as in HSE06. The band gap in HSE06 is 2.73 eV, and without phonons nothing is absorbed between the two.", "The transition across r²SCAN's least direct gap, at the zone-boundary point k = (0, 1, 0), is weak: its Kane energy 2|p|²/m is 0.01 eV, as a mean over polarisations. The first transition at that point whose mean Kane energy is 1 eV or more lies 2.29 eV higher.", "The polarisations' onsets lie close together: their spread, from where one reaches 1 per μm to where all do, is 0.03 eV.", "Up to 10 eV, the mean ε₂, smoothed by 0.1 eV, has peaks of 5.4 at 3.5 eV, 7.4 at 5.6 eV and 10 at 7.7 eV.", "Sunlight (AM1.5G) offers 3.7 mA/cm² above the band gap of 2.73 eV, of which a film 500 nm thick on a mirror, with no reflection at its front, absorbs 2.1 by direct transitions. With only the radiative loss of a perfect absorber with that gap, a film's efficiency would be 4.7%.", "Spin–orbit coupling, which is left out, narrows the least direct gap by 0.17 eV, and may move the onsets by as much. The Abbe number would be lower, with the edge so near to blue light."]}, "run_times": {"this_property": ["HSE06 single point with band energies (12 atoms, 36 k-points, bands at 9 k-points): 2.6 min on 16 vCPUs (Intel Xeon).", "r²SCAN single point with independent-particle optics (12 atoms, 4×4×4 k-mesh, 130 bands, k·p interpolation between the k-points): 1.7 min on 4 vCPUs (Intel Xeon).", "r²SCAN single point with independent-particle optics (12 atoms, 4×4×4 k-mesh, 1 k-point for the optics, 33 empty bands): 35 s on 4 vCPUs (Intel Xeon).", "Together these used 51 vCPU-minutes."]}}